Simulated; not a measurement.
{"step": "Cu(CH3CH(CH2)CH3)* + H* → Cu* + CH3CH(CH3)CH3*", "abbreviations": {"CH3CH(CH2)CH3": "isobutyl, C4H9"}, "face": "θ-CuAl₂(101)", "about": "Part of a network of reactions for the thermal atomic layer deposition of CuAl2 on itself. The slab was cut from the crystal at rev-vdW-DF2's lattice (a = 6.044, c = 4.870 Å), and is 6.3 Å thick, with its lowest 42% of atoms held and Al and Cu outermost. In rev-vdW-DF2 its surface energy is 20% above that of the lowest face that was tried, (001), at chemical potentials midway between those of the film's equilibria with its two neighbouring solids. In rev-vdW-DF2's tests of this slab with Cl, CO and an adatom, a finer k-mesh than the energies' moved an energy of adsorption by up to 0.03 eV (2.5%), a wider cell (where the site was the same) by 0.01 eV (1.1%), and more held layers by 0.11 eV (10.4%), where the percentages are of those energies' mean size. By rev-vdW-DF2's static energies this ending would take up more Al even at the film's Al-poor limit, so a lone fragment here binds to a face that would probably be partly covered. The film is taken to be this form of the crystal, though it may grow in another, or be amorphous.", "method": "Plane-wave PAW DFT in our DFT code. rev-vdW-DF2 made the structures and vibrations, from starts that learned potentials proposed, and r²SCAN+rVV10, optB88-vdW and RPBE are single points on those structures. optB88-vdW is close kin to rev-vdW-DF2, so their agreement shows little, and RPBE has no dispersion, so it binds large fragments too weakly. A star marks what is adsorbed. Each fragment is alone in its cell on a clean face, where a film that grows is crowded and rough. Energies are electronic, with no zero-point energy unless they say so. The slab is Al48Cu24, with its lowest 30 atoms held, in a cell of 1.41 nm² by 25 Å, with a dipole correction. Its k-mesh is 2×2 shifted for structures and 3×3 shifted for energies, which are extrapolated from a Gaussian smearing of 0.2 eV. Each energy had a search for lower electronic states. rev-vdW-DF2's also tested for a magnet, and the other methods have spin only where it found one. Wavenumbers are with the slab held still, so by the reduced mass the stretch of a bond to one of its atoms is too low, by up to about half where that atom is much the lighter. Reactants and products are each at their lowest found, and apart, from runs that aren't among those timed here. Atoms count as bonded within 1.22 times the sum of their covalent radii plus 0.1 Å, and hollows of different stacking aren't told apart.", "search": "The learned potential PET-MAD began 18 scans and 40 guesses with the bonds half made, and refined the lowest, which it also tried at 24 other places. Another learned potential climbed from 32 copies of the lowest tops. A second search began from a low pose of Cu(CH3CH(CH2)CH3)* that DFT had relaxed. DFT tried 3 of the lowest paths, and a lower one may exist. Moves between sites and conformers are taken to be faster than the step. One calculator jumped between all these structures, which is the likely cause of any warning on its trajectory's energy.", "known_errors": ["Against 15 barriers of small molecules on Ru, Rh, Ir and NiAl, derived from measurements (three are those of functionals that match molecular beams, one of them RPBE), the mean absolute error was 0.41 eV (46% of the mean size) in rev-vdW-DF2, 0.50 (55%) in r²SCAN+rVV10, 0.35 (39%) in optB88-vdW and 0.16 (18%) in RPBE. On average rev-vdW-DF2 put the 7 from the gas 0.56 eV (77%) too low, the 5 splittings on the surface 0.29 eV (31%) too low and the 3 recombinations 0.28 eV (22%) too high. In rev-vdW-DF2, 29 differences between them of over 0.2 eV (0.87 on average) were 58% off, and 86% had the right sign. So rev-vdW-DF2 missed our pass mark (0.2 eV and 25%, with differences under 50% off and 85% right in sign). RPBE met it. Trends between faces are barely tested. No measured case had a halogen, a precursor or a large ligand, or was on Mo or a silicide.", "In all 26 whole reactions that were checked against tabulated enthalpies (of metal halides, carbonyls and RuO₄), all four methods put the way from the gaseous precursor to the film too far uphill, by a mean 1.6 to 1.9 eV a molecule (47% to 57% of the mean size). Their spread doesn't show this error, and how it's shared among the steps is unknown.", "A random 162 steps were searched again on PET-MAD alone, about three times as hard and from another seed. In rev-vdW-DF2 its top was over 0.1 eV lower (about 14% of a typical barrier) in 24, and that much higher in 11. Only 10 of the lower ones were converged saddles that lead to the products, and those were at most 0.5 eV lower.", "As a test of the program alone, VASP made r²SCAN+rVV10 single points on the same structures for 1099 steps of smaller fragments without spin. Its barriers differed from our DFT code's by a mean 0.004 eV (0.6% of their mean size), and by at most 0.03."], "outcome": "The top is a saddle that was converged on DFT's forces, with a negative curvature along its mode. DFT relaxations from its two sides gave the structures before and after it. Those could stop at 0.05 eV/Å, so either may be a shelf and no true minimum.", "top_above_the_reactants_eV": {"rev-vdW-DF2": 0.97, "r²SCAN+rVV10": 1.19, "optB88-vdW": 1.0, "RPBE": 0.91, "range": "0.28 eV, 28% of their mean size (0.22 eV without RPBE)"}, "reaction_energy_eV": {"rev-vdW-DF2": -0.48, "r²SCAN+rVV10": -0.19, "optB88-vdW": -0.53, "RPBE": -0.81, "range": "0.62 eV, 123% of their mean size (0.34 eV without RPBE)", "signs": "agree"}, "rates": {"about": "By transition-state theory, at kT/h over the highest in free energy of the top and the two sides, with no tunnelling, diffusion or count of equivalent paths. Where two fragments meet, a constant is per site, and is to be multiplied by both coverages. The adsorbate's atoms vibrate harmonically on a rigid slab, with imaginary modes and those under 50 cm⁻¹ raised to that, which understates the entropy of what is loosely bound.", "°C": [200, 300, 400], "forward": {"rev-vdW-DF2_zero_point_change_to_the_top_eV": -0.01, "rev-vdW-DF2_prefactor_over_the_top_at_300_°C_per_s": "1.2e+13", "log10_rate_constant_per_s": {"rev-vdW-DF2": [2.8, 4.6, 5.9], "r²SCAN+rVV10": [0.4, 2.7, 4.2], "optB88-vdW": [2.4, 4.3, 5.7], "RPBE": [3.4, 5.2, 6.4], "range": [3.0, 2.5, 2.2], "range_without_RPBE": [2.4, 1.9, 1.7]}}, "backward": {"rev-vdW-DF2_zero_point_change_to_the_top_eV": -0.17, "rev-vdW-DF2_prefactor_over_the_top_at_300_°C_per_s": "6.4e+11", "log10_rate_constant_per_s": {"rev-vdW-DF2": [-1.9, 0.5, 2.2], "r²SCAN+rVV10": [-1.2, 1.1, 2.7], "optB88-vdW": [-2.8, -0.2, 1.6], "RPBE": [-4.8, -1.9, 0.2], "range": [3.6, 3.0, 2.5], "range_without_RPBE": [1.6, 1.3, 1.1]}}}, "in_rev-vdW-DF2": {"apart": {"Cu(CH3CH(CH2)CH3)*": "Cu to 5 Al and 1 Cu; C to 1 Al", "H*": "H to 1 Al and 1 Cu", "Cu*": "Cu to 5 Al and 1 Cu", "CH3CH(CH3)CH3*": "no bond to the slab"}, "along_the_path": {"before": {"eV_against_the_top_on_the_structures_mesh": -0.2, "parting_Cu1–C2_Å": 2.04, "forming_C2–H15_Å": 2.68, "bonded": "Cu to 4 Al and 1 Cu; H to 1 Al"}, "top": {"eV_against_the_top_on_the_structures_mesh": 0.0, "parting_Cu1–C2_Å": 2.14, "forming_C2–H15_Å": 1.82, "bonded": "Cu to 5 Al and 1 Cu; H to 1 Al"}, "after": {"eV_against_the_top_on_the_structures_mesh": -1.44, "parting_Cu1–C2_Å": 4.0, "forming_C2–H15_Å": 1.1, "bonded": "Cu to 5 Al and 1 Cu"}}, "at_the_top": {"bonds_to_the_slab_Å": {"Cu1–Al(s)": [2.5, 2.59, 2.66, 2.67, 2.84], "Cu1–Cu(s)": [2.55], "H15–Al(s)": [1.88]}, "own_bonds_Å": {"Cu1–C2": 2.14, "C2–C5": 1.52, "C5–C7": 1.53, "C5–C11": 1.53, "Cu1–H15": 1.57}, "bader_charge_e": -0.95, "bader_charges_e": {"Cu1": -0.46, "C2": -0.18, "C5": 0.07, "C7": 0.02, "C11": 0.02}, "work_function_eV": {"clean": 4.6, "with_it": 4.31}, "d_band_centre_of_the_bonded_atoms_when_clean_eV": -3.3, "largest_move_of_a_slab_atom_Å": 0.14, "wavenumbers_cm-1": "588i 35 37 67 76 101 103 130 227 231 238 296 369 381 479 556 775 810 896 934 940 975 994 1102 1165 1168 1283 1293 1346 1364 1403 1428 1435 1445 1451 1550 2703 2921 2925 2966 2981 2991 2994 3003 3033", "structure_Å": "Cu1 0.00 0.00 0.49; C2 0.33 -0.67 2.49; H3 1.37 -0.32 2.45; H4 -0.27 0.00 3.12; C5 0.20 -2.14 2.83; H6 0.17 -2.73 1.88; C7 1.43 -2.65 3.61; H8 2.35 -2.47 3.04; H9 1.52 -2.13 4.58; H10 1.34 -3.73 3.80; C11 -1.10 -2.44 3.58; H12 -1.23 -3.52 3.74; H13 -1.98 -2.08 3.01; H14 -1.11 -1.93 4.56; H15 -1.05 -0.84 1.30; Al(s) 0.37 0.30 -1.96; Al(s) -1.65 1.77 -0.65; Al(s) 1.42 -2.13 -0.74; Cu(s) 2.42 0.19 -0.29; Al(s) 1.07 2.31 0.00; Al(s) -2.06 -1.59 -0.09"}}, "run_times": ["a search for a fragment's poses with the learned potential PET-MAD (86 atoms): 1,155 s on 16 vCPUs (Intel Xeon).", "a search for a step's saddles with the learned potential PET-MAD, 2 runs (87 atoms): 1,731 to 2,099 s each on 16 vCPUs (AMD EPYC).", "rev-vdW-DF2 search for a saddle and its ends in our DFT code, with the learned potential PET-MAD choosing the steps, 3 runs (87 atoms): 860 to 3,189 s each on 16 vCPUs (AMD EPYC, Intel Xeon).", "rev-vdW-DF2 relaxation of a slab in our DFT code (72 atoms): 53 s on 16 vCPUs (Intel Xeon).", "rev-vdW-DF2 single point on a slab in our DFT code, with a search for lower electronic states, 3 runs (72 to 87 atoms): 18 to 697 s each on 16 vCPUs (AMD EPYC, Intel Xeon).", "r²SCAN+rVV10 single point on a slab in our DFT code, with a search for lower electronic states, 2 runs (72 to 87 atoms): 322 to 327 s each on 16 vCPUs (Intel Xeon).", "optB88-vdW single point on a slab in our DFT code, with a search for lower electronic states, 2 runs (72 to 87 atoms): 32 to 91 s each on 16 vCPUs (Intel Xeon).", "RPBE single point on a slab in our DFT code, with a search for lower electronic states, 2 runs (72 to 87 atoms): 27 to 42 s each on 16 vCPUs (AMD EPYC).", "searches for saddles and their ends with a learned potential, and not DFT (87 atoms): 32 s on one shared H100.", "rev-vdW-DF2 force constants of an adsorbate by finite differences in our DFT code, 3 runs (87 atoms): 538 to 815 s each on 16 vCPUs (Intel Xeon)."]}